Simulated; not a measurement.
{"subject": "Diffusion of As along the Σ7 (21-30)[0001] symmetric tilt boundary of Ru (hcp)", "series": ["Solutes and the host's own atoms diffusing along the Σ7 (21-30)[0001] symmetric tilt boundary of Ru (hcp), in which the moving element changes", "Diffusion of As along grain boundaries of Ru (hcp), in which the boundary changes", "Diffusion of As along the Σ7 (21-30)[0001] symmetric tilt boundary of metals, in which the host changes"], "method": "Plane-wave PAW r²SCAN, at a cutoff of 450 eV, with no spin–orbit coupling, zero-point energy, tunnelling or entropy. The periodic cell has 108 sites and one defect, 8.3 Å from its images. Its size is fixed, as are the atoms at its second boundary, 12.2 Å away. The perfect crystal's cell has 96 sites, and meshes that are about as dense. A learned potential proposed the defect's forms and the hops between them, some of several atoms at once, within about 4.5 Å of the boundary. An optimiser of ours then relaxed on r²SCAN's forces the forms that might be lowest, and the forms and saddles of the lowest routes, aiming at 0.03 eV/Å, on 6 k-points and with a Gaussian smearing of 0.25 eV. Those runs had no spin. It passed by those of the host's hops that the potential, corrected by the case's DFT results, put about 0.3 eV or more under their route's top. Hops in which atoms pass from site to site in a ring round the cell were left out. Each relaxed hop was traced from end to end, in steps that move no atom by more than about 1 Å, so a short one may have no points but its ends and its top. No frequencies were calculated. Each energy is a single point on 39 k-points, with a search for lower electronic states, extrapolated from a smearing of 0.15 eV. There the program solves a few k-points and interpolates to the rest, and the search's trials take a coarser mesh. The other methods are such single points on r²SCAN's deciding structures, on 39 k-points, scaled to their own volume of Ru: PBEsol (360 eV, lengths × 0.9954) and RPBE (360 eV, lengths × 1.0116). Lengths, charges and moments are r²SCAN's. A route is a chain of hops that carries As on without end, at least partly along the named direction, and its migration barrier is its highest point over that defect's lowest form. A guest and its vacancy or extra atom travel together, within about half the cell's width, so routes on which they part are left out. Each activation energy counts from the lowest state in its own cell, so where the boundary binds the mover it can have a higher one than the crystal and still carry more. An activation energy adds the cost of forming that defect from the lowest state of As in the same cell, with the host's atoms taken from or given to the perfect crystal.", "known_errors": "In random cases without a gap, a second search, twice as hard and on another potential, changed the easiest direction's value by 0.03 eV on average (2% of the mean value), and by over 0.1 eV in 4 of 32, and the other direction's by 0.02 eV on average (1% of the mean value), and by over 0.1 eV in 3 of 32. In tests, mostly of metals' grain boundaries, a new search in a cell of about twice the area changed the easiest direction's value by 0.15 eV on average (8% of the mean value), and by over 0.1 eV in 7 of 12, and the other direction's by 0.13 eV on average (6% of the mean value), and by over 0.1 eV in 3 of 11. One ordered boundary or interface at 0 K isn't a real one, which is more disordered and has many routes.", "lab_check": "This sort missed its lab check, of activation energies in metals. Differences between guests in one metal were off by 0.41 eV, or 148% of their measured size. Differences between metals' self-diffusion were off by 0.50 eV, or 54% of their measured size. Most guests' measurements are of the triple product, which includes segregation, and were compared with the route's top over the guest in the perfect crystal. The median of three of our higher-energy boundaries stood for a polycrystal. Each was taken in its easiest direction, though a real polycrystal needs the harder ones too.", "clean_boundary": {"method": "r²SCAN", "crystal": "hcp", "sigma": 7, "disorientation_deg": 21.79, "energy_J_m2": 1.841, "excess_volume_A": 0.29, "work_of_separation_J_m2": 5.22, "roomiest_hole_radius_A": 2.02, "roomiest_hole_radius_in_the_bulk_A": 1.89, "repeat_in_coincidence_cells": 1, "found_by": "A search of 1,330 trials on interatomic potentials, ranked by the learned PET-MAD, varied the grains' slide, the boundary's number of atoms and its repeat, at the crystal's composition. r²SCAN relaxed the lowest candidates, and this is the lowest of those that ended soundly, or the simplest that ties with it."}, "doubts": ["Some of these results are doubtful; see the notes after them."], "in_the_perfect_crystal": [{"defect": "As on a site", "searched": {"PET-MAD": {"starts": 5, "forms": 1}, "r²SCAN": {"forms": 1}}, "forms": [{"form": "A", "As": {"neighbours_A": {"Ru": [2.66, 2.66, 2.66, 2.66, 2.66, 2.67, 2.73, 2.74, 2.74, 2.74, 2.74, 2.74]}, "next_atom_beyond_those_A": 3.78, "Voronoi_volume_A3": 13.9, "from_the_nearest_Ru_site_A": 0.0, "Bader_charge_e": -0.15}, "over_the_lowest_form_eV": {"r²SCAN": 0.0}}], "lowest_form_over_the_lowest_state_of_As_here_eV": {"r²SCAN": 0.0, "PBEsol": 0.0, "RPBE": 0.0}}, {"defect": "As in place of Ru, with one Ru vacancy", "searched": {"PET-MAD": {"starts": 40, "forms": 11, "paths": 30}, "r²SCAN": {"forms": 2, "paths": 3, "further_tops_looked_at": 1}}, "forms": [{"form": "A", "As": {"neighbours_A": {"Ru": [2.6, 2.6, 2.63, 2.63, 2.72, 2.73, 2.74, 2.75, 2.75, 2.81, 2.81]}, "next_atom_beyond_those_A": 3.7, "Voronoi_volume_A3": 15.2, "from_the_nearest_Ru_site_A": 0.13, "Bader_charge_e": -0.17}, "emptiest_Ru_site_before_it_was_emptied": {"neighbours_A": {"Ru": [2.64, 2.64, 2.64, 2.64, 2.64, 2.64, 2.7, 2.7, 2.7, 2.7, 2.7, 2.7]}, "next_atom_beyond_those_A": 3.78, "Voronoi_volume_A3": 13.5}, "nearest_atom_to_that_site_now_A": 2.51, "As_to_that_A": 2.51, "over_the_lowest_form_eV": {"r²SCAN": 0.0}}], "lowest_form_over_the_lowest_state_of_As_here_eV": {"r²SCAN": 2.22, "PBEsol": 2.45, "RPBE": 2.1}, "main_hops": [{"hop": 1, "between_forms": ["A", "A"], "atoms_that_move_A": [["As", 2.38]], "As_at_the_top": {"neighbours_A": {"Ru": [2.39, 2.39, 2.39, 2.39]}, "next_atom_beyond_those_A": 3.01, "Voronoi_volume_A3": 17.1, "Bader_charge_e": 0.04}, "top_over_its_two_ends_eV": {"r²SCAN": [0.39, 0.39]}, "top_over_the_lowest_form_eV": {"r²SCAN": 0.39}}, {"hop": 2, "between_forms": ["A", "A"], "atoms_that_move_A": [["Ru", 2.69]], "Ru_at_the_top": {"neighbours_A": {"As": [2.36], "Ru": [2.44, 2.54, 2.55, 2.76, 2.76, 2.96, 2.97]}, "next_atom_beyond_those_A": 3.39, "Voronoi_volume_A3": 17.0, "Bader_charge_e": 0.04}, "top_over_its_two_ends_eV": {"r²SCAN": [1.95, 1.95]}, "top_over_the_lowest_form_eV": {"r²SCAN": 1.95}}], "lowest_route_in_any_direction": {"hops_in_a_repeat": 5, "repeat_A": 2.7, "highest_hop": 2, "migration_barrier_eV": {"r²SCAN": 1.95, "PBEsol": 2.03, "RPBE": 1.8}}}, {"defect": "As as an interstitial, or on a site beside an interstitial Ru atom", "not_calculated": "The learned potential put this defect's forms, and any routes that it found, over 1 eV above another's."}], "at_the_boundary": [{"defect": "As on a site", "searched": {"PET-MAD": {"starts": 35, "forms": 19}, "r²SCAN": {"forms": 1}}, "forms": [{"form": "A", "As": {"height_A": 0.71, "neighbours_A": {"Ru": [2.37, 2.44, 2.5, 2.58, 2.59, 2.59, 2.66, 2.66, 2.79]}, "next_atom_beyond_those_A": 3.29, "Voronoi_volume_A3": 13.8, "from_the_nearest_Ru_site_A": 0.2, "Bader_charge_e": -0.13}, "over_the_lowest_form_eV": {"r²SCAN": 0.0}}], "lowest_form_over_the_lowest_state_of_As_here_eV": {"r²SCAN": 0.0, "PBEsol": 0.0, "RPBE": 0.0}}, {"defect": "As in place of Ru, with one Ru vacancy", "searched": {"PET-MAD": {"starts": 292, "forms": 270, "paths": 642}, "r²SCAN": {"forms": 22, "paths": 16, "further_tops_looked_at": 31}}, "forms": [{"form": "A", "As": {"height_A": 0.72, "neighbours_A": {"Ru": [2.33, 2.37, 2.44, 2.57, 2.57, 2.62, 2.62, 2.65, 2.79]}, "next_atom_beyond_those_A": 3.26, "Voronoi_volume_A3": 13.4, "from_the_nearest_Ru_site_A": 0.17, "Bader_charge_e": -0.09}, "emptiest_Ru_site_before_it_was_emptied": {"height_A": 0.61, "neighbours_A": {"Ru": [2.38, 2.41, 2.55, 2.62, 2.62, 2.65, 2.65, 2.69, 2.91, 3.07, 3.07]}, "next_atom_beyond_those_A": 3.51, "Voronoi_volume_A3": 14.0}, "nearest_atom_to_that_site_now_A": 2.12, "As_to_that_A": 4.26, "over_the_lowest_form_eV": {"r²SCAN": 0.0}}, {"form": "B", "As": {"height_A": 0.33, "neighbours_A": {"Ru": [2.44, 2.54, 2.54, 2.66, 2.71, 2.79, 2.79, 2.88, 3.02, 3.02]}, "next_atom_beyond_those_A": 3.59, "Voronoi_volume_A3": 16.5, "from_the_nearest_Ru_site_A": 0.28, "Bader_charge_e": -0.14}, "emptiest_Ru_site_before_it_was_emptied": {"height_A": 1.77, "neighbours_A": {"Ru": [2.38, 2.56, 2.58, 2.58, 2.59, 2.6, 2.66, 2.66, 2.75, 2.75, 2.88]}, "next_atom_beyond_those_A": 3.57, "Voronoi_volume_A3": 13.3}, "nearest_atom_to_that_site_now_A": 2.1, "As_to_that_A": 2.1, "over_the_lowest_form_eV": {"r²SCAN": 0.61}}, {"form": "C", "As": {"height_A": 1.85, "neighbours_A": {"Ru": [2.33, 2.44, 2.46, 2.5, 2.59, 2.68, 2.78, 2.8]}, "next_atom_beyond_those_A": 3.03, "Voronoi_volume_A3": 14.7, "from_the_nearest_Ru_site_A": 0.19, "Bader_charge_e": -0.13}, "emptiest_Ru_site_before_it_was_emptied": {"height_A": 0.56, "neighbours_A": {"Ru": [2.56, 2.59, 2.61, 2.62, 2.65, 2.65, 2.65, 2.66, 2.66, 2.66, 2.66]}, "next_atom_beyond_those_A": 3.6, "Voronoi_volume_A3": 13.4}, "nearest_atom_to_that_site_now_A": 2.42, "As_to_that_A": 2.54, "over_the_lowest_form_eV": {"r²SCAN": 0.77}}, {"form": "D", "As": {"height_A": 0.62, "neighbours_A": {"Ru": [2.52, 2.52, 2.58, 2.58, 2.6, 2.8, 2.81, 2.84, 2.87, 3.1, 3.11]}, "next_atom_beyond_those_A": 3.32, "Voronoi_volume_A3": 14.9, "from_the_nearest_Ru_site_A": 0.46, "Bader_charge_e": -0.16}, "emptiest_Ru_site_before_it_was_emptied": {"height_A": 0.61, "neighbours_A": {"Ru": [2.38, 2.41, 2.55, 2.62, 2.62, 2.65, 2.65, 2.69, 2.91, 3.07, 3.07]}, "next_atom_beyond_those_A": 3.51, "Voronoi_volume_A3": 14.0}, "nearest_atom_to_that_site_now_A": 2.04, "As_to_that_A": 3.95, "over_the_lowest_form_eV": {"r²SCAN": 1.52}}, {"form": "E", "As": {"height_A": 0.49, "neighbours_A": {"Ru": [2.52, 2.52, 2.57, 2.61, 2.61, 2.65, 2.78, 3.01, 3.02, 3.22, 3.24]}, "next_atom_beyond_those_A": 3.7, "Voronoi_volume_A3": 15.6, "from_the_nearest_Ru_site_A": 0.42, "Bader_charge_e": -0.18}, "emptiest_Ru_site_before_it_was_emptied": {"height_A": 0.56, "neighbours_A": {"Ru": [2.56, 2.59, 2.61, 2.62, 2.65, 2.65, 2.65, 2.66, 2.66, 2.66, 2.66]}, "next_atom_beyond_those_A": 3.6, "Voronoi_volume_A3": 13.4}, "nearest_atom_to_that_site_now_A": 2.44, "As_to_that_A": 2.77, "over_the_lowest_form_eV": {"r²SCAN": 1.89}}, {"form": "F", "As": {"height_A": 0.92, "neighbours_A": {"Ru": [2.55, 2.55, 2.63, 2.63, 2.7, 2.72, 2.74, 2.75, 2.94, 3.05, 3.07]}, "next_atom_beyond_those_A": 3.72, "Voronoi_volume_A3": 15.7, "from_the_nearest_Ru_site_A": 0.13, "Bader_charge_e": -0.18}, "emptiest_Ru_site_before_it_was_emptied": {"height_A": 2.08, "neighbours_A": {"Ru": [2.64, 2.64, 2.65, 2.65, 2.67, 2.69, 2.71, 2.71, 2.71, 2.74, 2.77, 2.79]}, "next_atom_beyond_those_A": 3.6, "Voronoi_volume_A3": 13.9}, "nearest_atom_to_that_site_now_A": 2.6, "As_to_that_A": 2.67, "over_the_lowest_form_eV": {"r²SCAN": 2.16}}, {"form": "G", "As": {"height_A": 0.55, "neighbours_A": {"Ru": [2.46, 2.54, 2.6, 2.62, 2.62, 2.73, 2.74, 2.75, 2.78, 2.79]}, "next_atom_beyond_those_A": 3.54, "Voronoi_volume_A3": 15.1, "from_the_nearest_Ru_site_A": 0.14, "Bader_charge_e": -0.17}, "emptiest_Ru_site_before_it_was_emptied": {"height_A": 0.81, "neighbours_A": {"Ru": [2.59, 2.59, 2.64, 2.64, 2.65, 2.71, 2.71, 2.72, 2.83, 2.88, 2.9, 2.91]}, "next_atom_beyond_those_A": 3.82, "Voronoi_volume_A3": 14.3}, "nearest_atom_to_that_site_now_A": 2.53, "As_to_that_A": 2.53, "over_the_lowest_form_eV": {"r²SCAN": 2.21}}], "lowest_form_over_the_lowest_state_of_As_here_eV": {"r²SCAN": 0.84, "PBEsol": 0.96, "RPBE": 0.81}, "main_hops": [{"hop": 1, "between_forms": ["C", "B"], "atoms_that_move_A": [["Ru", 2.62], ["As", 2.18]], "As_at_the_top": {"height_A": 1.77, "neighbours_A": {"Ru": [2.34, 2.38, 2.47, 2.49, 2.51, 2.59, 2.77, 2.88, 2.94]}, "next_atom_beyond_those_A": 3.21, "Voronoi_volume_A3": 13.6, "Bader_charge_e": -0.07}, "top_over_its_two_ends_eV": {"r²SCAN": [1.47, 1.63]}, "top_over_the_lowest_form_eV": {"r²SCAN": 2.24}}, {"hop": 2, "between_forms": ["G", "E"], "atoms_that_move_A": [["As", 2.63]], "As_at_the_top": {"height_A": 0.12, "neighbours_A": {"Ru": [2.34, 2.39, 2.39, 2.54]}, "next_atom_beyond_those_A": 2.91, "Voronoi_volume_A3": 17.3, "Bader_charge_e": 0.0}, "top_over_its_two_ends_eV": {"r²SCAN": [0.39, 0.7]}, "top_over_the_lowest_form_eV": {"r²SCAN": 2.59}}, {"hop": 3, "between_forms": ["F", "D"], "atoms_that_move_A": [["Ru", 2.62], ["Ru", 2.02]], "Ru_at_the_top": {"height_A": 1.39, "neighbours_A": {"As": [2.38], "Ru": [2.38, 2.5, 2.54, 2.58, 2.74, 2.81]}, "next_atom_beyond_those_A": 3.18, "Voronoi_volume_A3": 16.2, "Bader_charge_e": 0.01}, "top_over_its_two_ends_eV": {"r²SCAN": [0.64, 1.28]}, "top_over_the_lowest_form_eV": {"r²SCAN": 2.8}}, {"hop": 4, "between_forms": ["F", "D"], "atoms_that_move_A": [["Ru", 2.62]], "Ru_at_the_top": {"height_A": 1.15, "neighbours_A": {"Ru": [2.43, 2.45, 2.47, 2.58, 2.66, 2.71, 2.77, 3.0]}, "next_atom_beyond_those_A": 3.19, "Voronoi_volume_A3": 16.4, "Bader_charge_e": 0.01}, "top_over_its_two_ends_eV": {"r²SCAN": [0.69, 1.34]}, "top_over_the_lowest_form_eV": {"r²SCAN": 2.86}}], "lowest_route_along_[0001]": {"hops_in_a_repeat": 8, "repeat_A": {"[0001]": 4.26, "[4-510]": 0.0}, "highest_hop": 1, "migration_barrier_eV": {"r²SCAN": 2.24, "PBEsol": 2.26, "RPBE": 2.03}}, "lowest_route_along_[4-510]": {"hops_in_a_repeat": 16, "repeat_A": {"[0001]": 0.0, "[4-510]": 7.15}, "highest_hop": 4, "migration_barrier_eV": {"r²SCAN": 2.86, "PBEsol": 3.06, "RPBE": 2.63}}}, {"defect": "As as an interstitial, or on a site beside an interstitial Ru atom", "searched": {"PET-MAD": {"starts": 214, "forms": 88, "paths": 856}, "r²SCAN": {"forms": 15, "paths": 11, "further_tops_looked_at": 17}}, "forms": [{"form": "A", "As": {"height_A": 1.84, "neighbours_A": {"Ru": [2.24, 2.32, 2.42, 2.48, 2.53, 2.6, 2.63, 2.77, 2.83]}, "next_atom_beyond_those_A": 3.33, "Voronoi_volume_A3": 13.1, "from_the_nearest_Ru_site_A": 0.88, "Bader_charge_e": -0.06}, "Ru_atom_farthest_off_a_site": {"height_A": 0.36, "neighbours_A": {"As": [2.24], "Ru": [2.47, 2.52, 2.54, 2.6, 2.61, 2.64, 2.72, 2.78]}, "next_atom_beyond_those_A": 3.17, "Voronoi_volume_A3": 13.8, "from_the_nearest_Ru_site_A": 1.38}, "As_to_that_A": 2.24, "host_atoms_well_off_their_sites": 1, "over_the_lowest_form_eV": {"r²SCAN": 0.0}}, {"form": "B", "As": {"height_A": 0.68, "neighbours_A": {"Ru": [2.24, 2.32, 2.42, 2.47, 2.52, 2.63, 2.63, 2.76, 2.77]}, "next_atom_beyond_those_A": 3.3, "Voronoi_volume_A3": 12.9, "from_the_nearest_Ru_site_A": 1.69, "Bader_charge_e": -0.07}, "host_atoms_well_off_their_sites": 1, "over_the_lowest_form_eV": {"r²SCAN": 0.01}}, {"form": "C", "As": {"height_A": 0.6, "neighbours_A": {"Ru": [2.26, 2.31, 2.31, 2.51, 2.51]}, "next_atom_beyond_those_A": 2.8, "Voronoi_volume_A3": 13.9, "from_the_nearest_Ru_site_A": 1.36, "Bader_charge_e": 0.03}, "host_atoms_well_off_their_sites": 1, "over_the_lowest_form_eV": {"r²SCAN": 0.05}}, {"form": "D", "As": {"height_A": 0.64, "neighbours_A": {"Ru": [2.24, 2.33, 2.38, 2.47, 2.49, 2.6, 2.7, 2.73, 2.83]}, "next_atom_beyond_those_A": 3.28, "Voronoi_volume_A3": 12.9, "from_the_nearest_Ru_site_A": 1.67, "Bader_charge_e": -0.06}, "over_the_lowest_form_eV": {"r²SCAN": 0.08}}, {"form": "E", "As": {"height_A": 0.91, "neighbours_A": {"Ru": [2.54, 2.56, 2.67, 2.67, 2.68, 2.68, 2.78, 2.78, 2.79, 2.79, 2.9, 3.15]}, "next_atom_beyond_those_A": 3.58, "Voronoi_volume_A3": 14.6, "from_the_nearest_Ru_site_A": 0.16, "Bader_charge_e": -0.14}, "Ru_atom_farthest_off_a_site": {"height_A": 0.49, "neighbours_A": {"Ru": [2.14, 2.49, 2.58, 2.59, 2.61, 2.64, 2.65, 2.74], "As": [2.54]}, "next_atom_beyond_those_A": 3.49, "Voronoi_volume_A3": 13.5, "from_the_nearest_Ru_site_A": 1.48}, "As_to_that_A": 2.54, "host_atoms_well_off_their_sites": 1, "over_the_lowest_form_eV": {"r²SCAN": 1.5}}, {"form": "F", "As": {"height_A": 2.08, "neighbours_A": {"Ru": [2.49, 2.53, 2.53, 2.53, 2.59, 2.62, 2.69, 2.69, 2.82, 2.82, 2.93, 2.99]}, "next_atom_beyond_those_A": 3.6, "Voronoi_volume_A3": 13.3, "from_the_nearest_Ru_site_A": 0.18, "Bader_charge_e": -0.11}, "Ru_atom_farthest_off_a_site": {"height_A": 0.6, "neighbours_A": {"Ru": [2.17, 2.44, 2.56, 2.56, 2.61, 2.62, 2.62, 2.66], "As": [2.53]}, "next_atom_beyond_those_A": 3.45, "Voronoi_volume_A3": 12.9, "from_the_nearest_Ru_site_A": 1.62}, "As_to_that_A": 2.53, "host_atoms_well_off_their_sites": 1, "over_the_lowest_form_eV": {"r²SCAN": 1.6}}], "lowest_form_over_the_lowest_state_of_As_here_eV": {"r²SCAN": 1.14, "PBEsol": 1.25, "RPBE": 1.07}, "main_hops": [{"hop": 1, "between_forms": ["C", "one that isn't listed"], "atoms_that_move_A": [["Ru", 1.23]], "Ru_at_the_top": {"height_A": 0.01, "neighbours_A": {"As": [2.25], "Ru": [2.43, 2.48, 2.61, 2.73, 2.77, 2.86, 2.91]}, "next_atom_beyond_those_A": 3.01, "Voronoi_volume_A3": 15.0, "Bader_charge_e": -0.04}, "top_over_the_lowest_form_eV": {"r²SCAN": 0.97}}, {"hop": 2, "between_forms": ["C", "C"], "atoms_that_move_A": [["As", 1.76], ["Ru", 1.13], ["Ru", 1.13]], "As_at_the_top": {"height_A": 0.58, "neighbours_A": {"Ru": [2.2, 2.2, 2.47, 2.49, 2.52, 2.52, 2.52]}, "next_atom_beyond_those_A": 3.24, "Voronoi_volume_A3": 12.6, "Bader_charge_e": -0.05}, "top_over_its_two_ends_eV": {"r²SCAN": [0.97, 0.97]}, "top_over_the_lowest_form_eV": {"r²SCAN": 1.03}}, {"hop": 3, "between_forms": ["E", "F"], "atoms_that_move_A": [["As", 2.67], ["Ru", 2.36], ["Ru", 2.25]], "As_at_the_top": {"height_A": 1.4, "neighbours_A": {"Ru": [2.31, 2.37, 2.37, 2.43, 2.53, 2.54]}, "next_atom_beyond_those_A": 3.01, "Voronoi_volume_A3": 13.9, "Bader_charge_e": -0.04}, "top_over_its_two_ends_eV": {"r²SCAN": [1.67, 1.57]}, "top_over_the_lowest_form_eV": {"r²SCAN": 3.18}}], "lowest_route_along_[0001]": {"hops_in_a_repeat": 5, "repeat_A": {"[0001]": 4.26, "[4-510]": 0.0}, "highest_hop": 2, "migration_barrier_eV": {"r²SCAN": 1.03, "PBEsol": 1.04, "RPBE": 0.93}}, "lowest_route_along_[4-510]": {"highest_hop": 3, "migration_barrier_eV": {"r²SCAN": 3.18, "PBEsol": 3.33, "RPBE": 2.95}}}], "result": {"in the perfect crystal": {"carried_in_r²SCAN_by": "As in place of Ru, with one Ru vacancy", "activation_energy_eV": {"r²SCAN": 4.18, "PBEsol": 4.48, "RPBE": 3.9}}, "along [0001]": {"carried_in_r²SCAN_by": "As as an interstitial, or on a site beside an interstitial Ru atom", "activation_energy_eV": {"r²SCAN": 2.17, "PBEsol": 2.29, "RPBE": 2.0}}, "along [4-510]": {"carried_in_r²SCAN_by": "As in place of Ru, with one Ru vacancy", "activation_energy_eV": {"r²SCAN": 3.69, "PBEsol": 4.02, "RPBE": 3.44}}, "segregation_energy_eV_negative_if_bound": {"r²SCAN": -1.64, "PBEsol": -1.67, "RPBE": -1.52}, "easiest_top_over_the_lowest_state_in_the_perfect_crystal_eV": {"r²SCAN": 0.53, "PBEsol": 0.61, "RPBE": 0.48}, "easiest_direction_less_the_perfect_crystal_eV": {"r²SCAN": -2.01, "PBEsol": -2.19, "RPBE": -1.9}, "agreement": "The methods agree on the sign. In r²SCAN, PBEsol and RPBE the activation energy is lower along the boundary. They span 0.29 eV, or 13% of the largest.", "with_the_segregation_energy_counted": {"about": "That difference plus the segregation energy is the change in the activation energy of the flux of As, while it's dilute and in equilibrium with the perfect crystal. A strongly bound one soon fills its sites, and then gains less.", "easiest_direction_less_the_perfect_crystal_eV": {"r²SCAN": -3.65, "PBEsol": -3.87, "RPBE": -3.42}, "agreement": "The methods agree on the sign. In r²SCAN, PBEsol and RPBE that flux has a lower activation energy along the boundary. They span 0.45 eV, or 12% of the largest."}, "log10_rates": {"about": "The common logarithm of (kT/h) exp(−E/kT), per second, with that activation energy as E. The prefactor is assumed, and entropies and correlation are left out, so it may be off by a few powers of ten.", "at_100_C": {"easiest direction": {"r²SCAN": -16.4, "PBEsol": -18.0, "RPBE": -14.1, "spread": 3.9}, "perfect crystal": {"r²SCAN": -43.6, "PBEsol": -47.6, "RPBE": -39.8, "spread": 7.8}}, "at_400_C": {"easiest direction": {"r²SCAN": -3.1, "PBEsol": -4.0, "RPBE": -1.8, "spread": 2.2}, "perfect crystal": {"r²SCAN": -18.1, "PBEsol": -20.4, "RPBE": -16.1, "spread": 4.3}}}}, "structures": {"of": "As as an interstitial, or on a site beside an interstitial Ru atom, at the boundary, relaxed in r²SCAN", "cell_A": [[4.2623, 7.1544, 0.0], [-4.2623, 7.1544, 0.0], [0.0, 0.0, 24.4834]], "boundary_at_z_A": 12.24, "symbols": "Ru Ru Ru Ru Ru Ru Ru Ru Ru Ru Ru Ru Ru Ru Ru Ru Ru Ru Ru Ru Ru Ru Ru Ru Ru Ru Ru Ru Ru Ru Ru Ru Ru Ru Ru Ru Ru Ru Ru Ru Ru Ru Ru Ru Ru Ru Ru Ru Ru Ru Ru Ru Ru Ru Ru Ru Ru Ru Ru Ru Ru Ru Ru Ru Ru Ru Ru Ru Ru Ru Ru Ru Ru Ru Ru Ru Ru Ru Ru Ru Ru Ru Ru Ru Ru Ru Ru Ru Ru Ru Ru Ru Ru Ru Ru Ru Ru Ru Ru Ru Ru Ru Ru Ru Ru Ru Ru Ru As", "lowest_form_A": [[1.07, 2.71, 0.56], [3.2, 4.31, 0.59], [1.07, 0.13, 0.99], [3.2, 1.68, 1.77], [1.07, 2.33, 22.51], [3.2, 6.45, 23.43], [1.07, 4.99, 23.68], [3.2, 1.66, 23.88], [1.07, 9.87, 0.56], [3.2, 11.46, 0.59], [1.07, 7.28, 0.99], [3.2, 8.84, 1.77], [1.07, 9.48, 22.51], [3.2, 13.6, 23.43], [1.07, 12.14, 23.68], [3.2, 8.81, 23.88], [1.07, 4.82, 2.05], [3.2, 6.3, 2.32], [1.07, 2.24, 3.11], [3.21, 3.79, 3.27], [1.08, 6.85, 3.8], [3.21, 1.21, 4.26], [1.08, 4.3, 4.74], [3.22, 5.84, 5.0], [1.09, 1.74, 5.69], [3.22, 3.27, 5.94], [1.09, 6.35, 6.47], [3.22, 0.72, 6.86], [1.1, 3.8, 7.39], [3.23, 5.33, 7.63], [1.1, 1.24, 8.32], [3.23, 2.76, 8.6], [1.11, 5.86, 9.07], [3.24, 0.2, 9.46], [1.11, 3.28, 10.09], [3.22, 4.82, 10.26], [1.19, 0.77, 10.95], [3.24, 2.23, 11.38], [1.06, 5.43, 11.6], [3.21, 4.4, 12.8], [1.06, 2.83, 12.82], [3.43, 6.84, 11.89], [0.97, 5.41, 14.03], [3.15, 2.35, 14.34], [1.08, 0.82, 14.63], [3.17, 4.86, 15.44], [1.04, 3.35, 15.59], [3.14, 0.28, 16.16], [1.01, 5.93, 16.56], [3.17, 2.84, 17.06], [1.06, 1.32, 17.34], [3.18, 5.42, 18.02], [1.04, 3.88, 18.26], [3.18, 0.8, 18.81], [1.05, 6.44, 19.2], [3.18, 3.36, 19.72], [1.05, 1.83, 19.95], [3.18, 5.91, 20.68], [1.06, 4.38, 20.94], [3.19, 1.31, 21.37], [1.05, 6.95, 21.82], [3.19, 3.9, 22.42], [1.07, 11.97, 2.05], [3.2, 13.46, 2.32], [1.07, 9.4, 3.11], [3.21, 10.95, 3.27], [1.08, 14.01, 3.8], [3.21, 8.37, 4.25], [1.08, 11.46, 4.74], [3.22, 13.0, 5.0], [1.08, 8.89, 5.69], [3.22, 10.42, 5.94], [1.09, 13.51, 6.47], [3.22, 7.88, 6.82], [1.09, 10.95, 7.4], [3.23, 12.48, 7.63], [1.09, 8.4, 8.32], [3.23, 9.93, 8.61], [1.1, 13.02, 9.08], [3.22, 7.41, 9.42], [1.08, 10.42, 10.07], [3.24, 11.96, 10.2], [1.07, 7.88, 11.01], [3.22, 9.4, 11.28], [1.16, 12.5, 11.57], [3.2, 11.57, 12.78], [1.08, 9.96, 12.82], [3.18, 14.14, 13.27], [1.08, 12.62, 14.0], [3.18, 9.5, 14.33], [0.93, 8.01, 14.71], [3.16, 12.03, 15.4], [1.04, 10.51, 15.57], [3.18, 7.47, 16.33], [1.06, 13.08, 16.57], [3.17, 9.99, 17.05], [1.02, 8.46, 17.34], [3.17, 12.58, 18.02], [1.04, 11.04, 18.26], [3.18, 7.97, 18.85], [1.05, 13.59, 19.2], [3.18, 10.52, 19.72], [1.04, 8.99, 19.95], [3.18, 13.06, 20.66], [1.05, 11.54, 20.94], [3.19, 8.47, 21.38], [1.06, 14.11, 21.82], [3.19, 11.05, 22.42], [3.0, 6.92, 14.08]], "top_of_the_easiest_route_A": [[1.07, 2.71, 0.56], [3.2, 4.31, 0.59], [1.07, 0.13, 0.99], [3.2, 1.68, 1.77], [1.07, 2.33, 22.51], [3.2, 6.45, 23.43], [1.07, 4.99, 23.68], [3.2, 1.66, 23.88], [1.07, 9.87, 0.56], [3.2, 11.46, 0.59], [1.07, 7.28, 0.99], [3.2, 8.84, 1.77], [1.07, 9.48, 22.51], [3.2, 13.6, 23.43], [1.07, 12.14, 23.68], [3.2, 8.81, 23.88], [1.07, 4.82, 2.05], [3.2, 6.3, 2.31], [1.07, 2.25, 3.1], [3.2, 3.8, 3.27], [1.07, 6.86, 3.8], [3.2, 1.22, 4.25], [1.07, 4.31, 4.73], [3.2, 5.85, 4.99], [1.07, 1.75, 5.66], [3.2, 3.28, 5.93], [1.06, 6.36, 6.47], [3.21, 0.73, 6.84], [1.06, 3.82, 7.38], [3.2, 5.34, 7.63], [1.06, 1.27, 8.19], [3.2, 2.79, 8.6], [1.06, 5.86, 9.09], [3.23, 0.23, 9.44], [1.07, 3.32, 10.05], [3.2, 4.83, 10.23], [1.06, 0.76, 10.65], [3.22, 2.31, 11.31], [1.07, 5.41, 11.62], [3.21, 4.47, 12.83], [1.07, 2.96, 12.84], [2.86, 7.07, 12.84], [1.07, 5.42, 14.03], [3.23, 2.34, 14.36], [1.07, 0.82, 14.99], [3.2, 4.88, 15.43], [1.07, 3.37, 15.62], [3.23, 0.28, 16.22], [1.07, 5.92, 16.56], [3.2, 2.85, 17.06], [1.07, 1.33, 17.46], [3.2, 5.41, 18.03], [1.07, 3.89, 18.28], [3.21, 0.79, 18.82], [1.07, 6.43, 19.21], [3.2, 3.36, 19.73], [1.07, 1.82, 19.98], [3.2, 5.9, 20.68], [1.07, 4.39, 20.95], [3.2, 1.31, 21.38], [1.07, 6.95, 21.82], [3.2, 3.89, 22.42], [1.07, 11.97, 2.04], [3.2, 13.46, 2.31], [1.07, 9.4, 3.1], [3.2, 10.95, 3.27], [1.07, 14.01, 3.79], [3.19, 8.38, 4.25], [1.07, 11.46, 4.73], [3.2, 13.0, 4.99], [1.06, 8.9, 5.69], [3.2, 10.44, 5.93], [1.06, 13.52, 6.45], [3.18, 7.88, 6.83], [1.06, 10.96, 7.38], [3.2, 12.5, 7.63], [1.06, 8.42, 8.31], [3.19, 9.95, 8.6], [1.07, 13.04, 9.05], [3.16, 7.38, 9.44], [1.06, 10.44, 10.06], [3.19, 11.98, 10.23], [1.06, 7.96, 11.07], [3.17, 9.46, 11.31], [1.07, 12.59, 11.57], [3.18, 11.62, 12.83], [1.07, 10.04, 12.83], [3.54, 14.23, 12.84], [1.07, 12.62, 14.08], [3.16, 9.49, 14.36], [1.07, 7.98, 14.6], [3.19, 12.03, 15.43], [1.07, 10.49, 15.6], [3.16, 7.44, 16.22], [1.07, 13.1, 16.6], [3.19, 10.0, 17.06], [1.07, 8.47, 17.34], [3.2, 12.57, 18.03], [1.07, 11.03, 18.28], [3.19, 7.95, 18.82], [1.07, 13.59, 19.22], [3.2, 10.51, 19.73], [1.07, 8.98, 19.95], [3.2, 13.06, 20.68], [1.07, 11.54, 20.95], [3.19, 8.46, 21.38], [1.07, 14.11, 21.83], [3.2, 11.05, 22.42], [1.07, 0.43, 12.82]]}, "notes_on_the_results": {"doubts": ["For As as an interstitial, or on a site beside an interstitial Ru atom, at the boundary: its highest hop along [4-510] moves 3 atoms at once, by 7.3 Å in all, in a cell only 8.3 Å wide, so its barrier may depend on that width."]}, "run_times": ["search for forms and paths on the learned potential PET-MAD, 27 runs (95 to 109 atoms): 2 to 3,051 s each on 8 vCPUs (AMD EPYC, Intel Xeon).", "search for forms and paths on the learned potential PET-MAD, 2 runs (107 to 109 atoms): 3,180 to 6,558 s each on 16 vCPUs (AMD EPYC).", "force constants on the learned potential PET-MAD, from which DFT's optimiser starts, 21 runs (107 to 109 atoms): 27 to 172 s each on 8 vCPUs (AMD EPYC, Intel Xeon).", "r²SCAN relaxations of forms, paths and saddles in the DFT code, 29 runs (107 to 109 atoms): 9 to 177 s each on one H100.", "r²SCAN single point, with a search for lower electronic states, in the DFT code, 21 runs (107 to 109 atoms): 36 to 53 s each on one H100.", "PBEsol stresses of the perfect crystal, for its lattice, in the DFT code (2 atoms): 13 s on 16 vCPUs (AMD EPYC).", "PBEsol single point, with a search for lower electronic states, in the DFT code, 15 runs (95 to 109 atoms): 238 to 883 s each on 8 vCPUs (AMD EPYC, AMD EPYC 9755, Intel Xeon).", "RPBE stresses of the perfect crystal, for its lattice, in the DFT code (2 atoms): 13 s on 16 vCPUs (AMD EPYC).", "RPBE single point, with a search for lower electronic states, in the DFT code, 15 runs (95 to 109 atoms): 251 to 911 s each on 8 vCPUs (AMD EPYC, AMD EPYC 9755, Intel Xeon).", "r²SCAN single point, with a search for lower electronic states, in the DFT code (108 atoms): 37 s on one H200.", "r²SCAN relaxations of forms, paths and saddles in the DFT code, 7 runs (95 to 96 atoms): 157 to 652 s each on 8 vCPUs (AMD EPYC 9755).", "r²SCAN single point, with a search for lower electronic states, in the DFT code, 5 runs (95 to 96 atoms): 676 to 1,375 s each on 8 vCPUs (AMD EPYC, AMD EPYC 9755)."]}